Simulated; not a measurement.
{"formula": "SrPd2As2", "space_group": "I4/mmm", "property": "surface energy and work function", "of": {"face": "(1 0 3)", "termination": "Pd, with As at 0.33 Å beneath it as cut"}, "method": {"name": "r²SCAN on a slab", "program": "dft", "known_error": "In our r²SCAN tests, work functions were 0.2 eV too low on average and up to 0.7 (37 faces of 16 crystals), and five elements' mean surface energies within 21% of measurement; compounds' are untested."}, "notes": ["The surface stress is rough: in our test on one face of a metal, it went from 0.8 to 1.9 N/m with the mesh and the thickness.", "The cut breaks 10.9 Sr–As (3.36 Å), 5.4 Pd–As (2.55 Å), 5.4 Pd–Pd (3.11 Å) and 2.7 As–As (2.54 Å) bonds per nm², for the two new faces together.", "The slab is bare and stoichiometric. A learned potential (PET-OMat) chose its cut and starting positions, from which r²SCAN relaxed it, with its middle held. A reconstruction may have been missed, and no other thickness was tried."], "structure": {"cell": {"a": 4.395, "c": 10.291}, "sites": [["Sr", "2a", 0, 0, 0], ["Pd", "4d", 0, 0.5, 0.25], ["As", "4e", 0, 0, 0.3766]], "relaxed_in": "r²SCAN", "starting_structure": "a calculated one from the Materials Project", "slab": {"atoms": 30, "thickness_A": 16.2, "surface_cell": {"a": 4.4, "b": 8.65, "gamma": 104.7}}}, "values": {"surface_energy_J_per_m2": 0.62, "work_function_eV": 3.76, "tensile_surface_stress_averaged_over_directions_N_per_m": 0.7, "outer_atoms_move_out_from_slab_middle_A": {"Pd": -0.42}}, "ground_state": {"method": "r²SCAN", "program": "dft", "energy_above_hull_meV_per_atom": 1, "magnetic_order": "none"}, "run_times": {"this_property": ["The learned potential PET-OMat, first guess at the structure, which DFT may not use (5 atoms): 8 s on 4 vCPUs (Intel Xeon).", "The learned potential PET-OMat, screening and relaxations of candidate slabs, 3 runs (at most 112 atoms): from 46 s (1 face) to 3.5 min (13 faces) on 16 vCPUs (AMD EPYC), summing to 5.2 min.", "r²SCAN relaxation in a fixed cell, 5 runs (cell with vacuum): from 20 s (15 atoms, 81 k-points, 5 steps) to 89 s (30 atoms, 45 k-points, 6 steps) on 16 vCPUs (AMD EPYC), summing to 4.5 min.", "r²SCAN single point, 6 runs: from 25 s (10 atoms, 1,183 k-points) to 1.9 min (40 atoms, 63 k-points, cell with vacuum) on 16 vCPUs (AMD EPYC), summing to 6.2 min.", "r²SCAN single point, 4 runs: from 22 s (5 atoms, 13×13×13 k-mesh) to 85 s (15 atoms, 169 k-points, cell with vacuum) on 4 vCPUs (AMD EPYC), summing to 4.0 min.", "Together these used 4.5 vCPU-hours.", "These runs were for 5 cuts of its faces together."]}}